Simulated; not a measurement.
{"fragment": "H2O", "formula": "H2O", "covered_by": "O*, 18 in the cell, or 13.3 a nm²", "face": "Ru(10-15)", "about": "Part of a network of reactions for the thermal atomic layer deposition of Ru on itself. The slab was cut from the crystal at rev-vdW-DF2's lattice (a = 2.711, c = 4.276 Å), and is 7.2 Å thick, with its lowest 50% of atoms held. It has narrow (0001) terraces, between steps of both close-packed sorts. In rev-vdW-DF2's tests of this slab with Cl, CO and an adatom, a finer k-mesh than the energies' moved an energy of adsorption by up to 0.01 eV (0.6%), a wider cell (where the site was the same) by 0.01 eV (0.6%), and more held layers by 0.13 eV (7.0%), where the percentages are of those energies' mean size.", "method": "Plane-wave PAW DFT in our DFT code. rev-vdW-DF2 made the structures and vibrations, from starts that learned potentials proposed, and r²SCAN+rVV10, optB88-vdW and RPBE are single points on those structures. optB88-vdW is close kin to rev-vdW-DF2, so their agreement shows little. RPBE has no dispersion, so it binds large fragments too weakly, to the slab and to each other. A star marks what is adsorbed. Energies are electronic, with no zero-point energy unless they say so. PET-MAD ran with D3 dispersion. The slab is Ru80, with its lowest 40 atoms held, in a cell of 1.35 nm² by 22.5 Å, with a dipole correction. Its k-mesh is 2×2 shifted for structures and 3×3 for energies, which are extrapolated from a Gaussian smearing of 0.2 eV. Each energy had a search for lower electronic states. rev-vdW-DF2's also tested for a magnet, and the other methods have spin only where it found one. In a bond or a structure the slab's atoms are marked (s) and the layer's (l), and z is from the slab's highest atom under the layer alone. Atoms count as bonded within 1.22 times the sum of their covalent radii plus 0.1 Å, and hollows of different stacking aren't told apart. Wavenumbers are with the slab held still, so by the reduced mass the stretch of a bond to one of its atoms is too low, by up to about half where that atom is much the lighter. The layer is held still too, so the stretch of a heavy atom's bond to one of its light atoms can be several times too low. The layer's copies are spectators, and whatever the equation names is added to them. Every structure has that same count, which stay whole on the slab but are arranged anew, and its energy is taken against the layer alone, as its own search arranged it, which needn't be the lowest way. What is added can squeeze the spectators into the rest of a small cell, which can cost more than on a wide face at this coverage. Only a metal atom that is added, bare or in a complex, may bond to spectators, and not if one of its ligands is their like. Any other bond to one counts as another species, and so as another step. Whether such a layer would form, or last at a process's temperature, isn't tested here.", "the_layer_alone_in_rev-vdW-DF2": {"copies_by_their_bonds": {"O to 3 Ru": 13, "O to 2 Ru": 5}}, "known_errors": ["Against 9 binding energies of H, O and small molecules on Ru, Rh and Ir, derived from measurements, the mean absolute error was 0.33 eV (29% of the mean size) in rev-vdW-DF2, 0.49 (43%) in r²SCAN+rVV10, 0.33 (29%) in optB88-vdW and 0.29 (25%) in RPBE. In rev-vdW-DF2, all of them were too strong. RPBE's error is mostly that of NH₃ and two alkanes, which it binds too weakly or not at all. In rev-vdW-DF2, 7 differences between them of over 0.2 eV (0.61 on average) were 25% off, and 100% had the right sign. So rev-vdW-DF2 missed our pass mark (0.2 eV and 25%, with differences under 50% off and 85% right in sign). Trends between faces are barely tested. No measured case had a halogen, a precursor or a large ligand, or was on Mo or a compound.", "That check is of clean faces. Among spectators only two values were checked, water's binding among O on Ru and CO's barrier to burning among O on Rh (with 0.44 of a layer, against the measured 0.5), and the mean absolute error was 0.18 eV (20% of the mean size) in rev-vdW-DF2, 0.33 (37%) in r²SCAN+rVV10, 0.18 (21%) in optB88-vdW and 0.27 (30%) in RPBE. These are too few for a pass.", "A lower arrangement may exist. A fragment that is no step's reactant has seldom had such a start.", "Of 161 random states and tops on covered faces, a search twice as long from another seed found one lower by over 0.1 eV for 29 (18%), by 1.12 eV at most, and only a higher one for 25. It found one for 1 of the 2 that had none.", "In 14 random cases with no spin in the narrower cells, VASP's r²SCAN+rVV10 gave the saddles' heights over their two ends within 0.008 eV of this program's on average (1.0% of their mean size), and 0.04 eV at worst."], "search": "The learned potential PET-MAD relaxed 64 starts, and then 32 changes to the lowest. Some were set aside, as it bonded to a spectator (2 starts). Another learned potential relaxed the lowest again. DFT relaxed 5 of the proposed structures.", "reaction": "H2O(g) → H2O*", "its_energy_eV": {"covered": {"rev-vdW-DF2": -0.6, "r²SCAN+rVV10": -0.89, "optB88-vdW": -0.6, "RPBE": 0.16, "range": "1.05 eV, 187% of their mean size (0.29 eV without RPBE)", "signs": "differ, but only by RPBE's"}, "clean": {"rev-vdW-DF2": -0.84, "r²SCAN+rVV10": -1.0, "optB88-vdW": -0.83, "RPBE": -0.41}}, "rise_from_the_clean_face_eV": {"rev-vdW-DF2": 0.24, "r²SCAN+rVV10": 0.11, "optB88-vdW": 0.23, "RPBE": 0.57, "range": "0.46 eV, 160% of their mean size (0.13 eV without RPBE)", "signs": "agree"}, "in_rev-vdW-DF2": {"bonded": "O to 1 Ru", "bonded_on_the_clean_face": "O to 1 Ru", "bonds_to_the_slab_Å": {"O1–Ru(s)": [2.21]}, "own_bonds_Å": {"O1–H2": 0.99, "O1–H3": 0.98}, "bader_charge_e": 0.14, "bader_charges_e": {"O1": -1.06, "H2": 0.61, "H3": 0.59}, "work_function_eV": {"the_layer_alone": 6.83, "with_it": 6.39}, "wavenumbers_cm-1": "118 197 264 295 658 740 1586 3311 3624", "to_the_nearest_spectators_Å": ["H2–O(l) 1.78", "H3–O(l) 2.32", "O1–O(l) 2.79"], "structure_Å": "O1 0.00 0.00 1.57; H2 -0.79 0.51 1.25; H3 -0.34 -0.90 1.73; Ru(s) 1.29 0.01 -0.23; O(l) -1.53 1.07 -0.28; O(l) -1.18 -1.62 -0.31; O(l) 2.18 1.51 0.72"}, "run_times": ["a search for a fragment's layers with the learned potential PET-MAD (112 atoms): 3,385 s on 16 vCPUs (AMD EPYC).", "anneals by molecular dynamics, and relaxations with a learned potential, and not DFT (98 atoms): 121 s on one shared H100.", "relaxations with a learned potential, and not DFT, 2 runs (98 to 101 atoms): 1 to 2 s each on one shared H100.", "rev-vdW-DF2 relaxation of a slab in our DFT code, 10 runs (98 to 101 atoms): 78 to 631 s each on 16 vCPUs (AMD EPYC, Intel Xeon).", "rev-vdW-DF2 single point on a slab in our DFT code, with a search for lower electronic states, 3 runs (98 to 101 atoms): 33 to 687 s each on 16 vCPUs (AMD EPYC).", "a search for a fragment's poses with the learned potential PET-MAD (83 atoms): 184 s on 16 vCPUs (AMD EPYC).", "a search for a fragment's poses among spectators with the learned potential PET-MAD (101 atoms): 323 s on 16 vCPUs (Intel Xeon).", "r²SCAN+rVV10 single point on a slab in our DFT code, with a search for lower electronic states, 2 runs (98 to 101 atoms): 345 to 524 s each on 16 vCPUs (AMD EPYC, Intel Xeon).", "optB88-vdW single point on a slab in our DFT code, with a search for lower electronic states, 2 runs (98 to 101 atoms): 114 to 360 s each on 16 vCPUs (AMD EPYC, Intel Xeon).", "RPBE single point on a slab in our DFT code, with a search for lower electronic states, 2 runs (98 to 101 atoms): 72 to 91 s each on 16 vCPUs (AMD EPYC).", "rev-vdW-DF2 force constants of an adsorbate by finite differences in our DFT code (101 atoms): 497 s on 16 vCPUs (AMD EPYC)."]}